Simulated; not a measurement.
{"formula": "Tl3IBrF", "space_group": "P2_1/m", "property": "refractive index and optical absorption", "method": {"name": "r²SCAN+rVV10 by independent particles, moved to HSE06's gap, without excitons, local fields, phonons or spin–orbit coupling", "program": "dft", "known_error": "In our tests on 54 crystals with direct gaps over 1.2 eV, it missed the refractive index measured below the gap by 3% on average, while Abbe numbers were about a quarter too high, and absorption near the edge was often only half the measured."}, "notes": ["If p, d or f levels of Tl and I form a band edge, spin–orbit coupling mixes them, which can brighten a weak or forbidden transition, though not one that parity forbids, and can shrink the spread between polarisations.", "The onsets share the error of HSE06's gap. In our tests on ten halides of Tl or Pb, HSE06 without spin–orbit coupling missed the measured gap by 0.3 eV on average, either way.", "In our tests on five halides of Tl or Pb, HSE06's gap with the coupling was 0.4 to 1.0 eV narrower than the measured one.", "Coordinates of k are in the reciprocal axes of the conventional cell.", "The remaining notes are on the crystal's structure and ground state.", "Without spin–orbit coupling, the gap in r²SCAN+rVV10 of a halide of Tl or Pb is typically about 10% too narrow.", "With spin–orbit coupling a gap in r²SCAN+rVV10 is usually too narrow, so it needn't be nearer the real one than the gap without."], "caution": "Some of these results are doubtful; see the notes after them.", "structure": {"cell": {"a": 8.296, "b": 4.797, "c": 9.69, "beta": 105.47}, "sites": [["Tl", "2e", 0.0204, 0.25, 0.367], ["Tl", "2e", 0.4624, 0.25, 0.2682], ["Tl", "2e", 0.8103, 0.25, 0.9447], ["I", "2e", 0.2725, 0.25, 0.8094], ["Br", "2e", 0.702, 0.25, 0.5746], ["F", "2e", 0.0815, 0.25, 0.1305]], "relaxed_in": "r²SCAN+rVV10", "starting_structure": "a calculated one from the Alexandria database"}, "values": {"refractive_index_at_long_wavelengths": 2.33, "electronic_permittivity": 5.43, "refractive_index_at_589_nm": 2.48, "refractive_index_at_589_nm_by_polarisation": {"at 35° from c": 2.41, "at 50° from a": 2.45, "along b": 2.58}, "birefringence_at_long_wavelengths": 0.129, "birefringence_at_589_nm": 0.172, "abbe_number": 11, "onset_of_direct_absorption_at_1_per_μm_eV": 3.36, "onset_above_band_gap_eV": 0.15, "onset_of_direct_absorption_at_10_per_μm_eV": 3.56, "direct_absorption_at_589_nm_per_μm": 0, "efficiency_of_an_ideal_solar_cell_0.5_μm_thick_by_direct_absorption_percent": 2.0}, "ground_state": {"method": "r²SCAN+rVV10", "program": "dft", "energy_above_hull_meV_per_atom": 11, "magnetic_order": "none"}, "notes_on_the_results": {"notes": ["Every transition is moved up by 0.35 eV, which makes the least direct gap 3.28 eV, as in HSE06. The band gap in HSE06 is 3.21 eV, and without phonons nothing is absorbed between the two.", "The transition across r²SCAN+rVV10's least direct gap, at a point near k = (0, 0.4, 0), is weak: its Kane energy 2|p|²/m is 0.60 eV, as a mean over polarisations. The first transition at that point whose mean Kane energy is 1 eV or more lies 0.73 eV higher.", "Some polarisation reaches 1 per μm at 3.31 eV, and at 3.41 eV all of them do, a spread of 0.11 eV. The first polarisation lies along b and the last along c, 90° apart.", "Up to 10 eV, the mean ε₂, smoothed by 0.1 eV, has a peak of 9.5 at 5.1 eV.", "Spin–orbit coupling, which is left out, narrows the least direct gap by 0.26 eV, and may move the onsets by as much."]}, "run_times": {"this_property": ["HSE06 single point with band energies (12 atoms, 45 k-points, bands at 12 k-points): 65 s on 16 vCPUs (Intel Xeon).", "r²SCAN+rVV10 single point with independent-particle optics (12 atoms, 48 k-points, 24-point k-mesh for the optics, 135 bands, k·p interpolation between the k-points): 1.7 min on 4 vCPUs (Intel Xeon).", "r²SCAN+rVV10 single point with independent-particle optics (12 atoms, 48 k-points, 1 k-point for the optics, 28 empty bands): 45 s on 4 vCPUs (Intel Xeon).", "Together these used 27 vCPU-minutes."]}}